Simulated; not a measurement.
{"material": "amorphous SiO₂/largely crystalline HfO₂ with an oxide layer of 75% Th and 25% Ba", "family": "dipole layers between amorphous silica and largely crystalline hafnia", "design": {"dopant": "Th", "codopant": "Ba", "share": 25}, "added_cations_1e14_per_cm2": {"Ba": 1.81, "Th": 5.44}, "method": "Learned potentials made this structure. NEP89 quenched the two films, and PET-MAD relaxed them, and then, with every mass set to 25 u, melted the middle of the stack at 5000 K, held it at 3200 K for 4.5 ps, cooled it to 1400 K in 9 ps and then to 100 K, and relaxed it. r²SCAN at 500 eV (PAW, Γ point, dipole correction) then relaxed it for up to 12 steps, towards 0.12 eV/Å. Atoms tagged 0 stayed where the potentials put them, and those tagged 2 moved as one body. The undoped stacks' and crystalline oxides' values were calculated beforehand in the DFT code, with the same PAW files. A threshold shift is the vacuum step of a blank, which is the same stack with a layer of HfO₂, less this stack's.", "check_against_measurements": "This method missed its check: for six elements, differences between mean shifts were 0.32 V off, where 0.25 was allowed and predicting no change gives 0.44. That supports a large change's direction, and not its size. The other quantities are unchecked. No measured shift was compared for Ba. No measured shift was compared for Th.", "limits": "There is no silicon channel, gate metal or fixed charge, and the layer was put at the interface by hand. The potentials have no explicit long-range electrostatics. PET-MAD's energies favour large dipoles more than r²SCAN's do, so it probably exaggerates differences between layers. The slab's free faces can set its gap. The melt's height is fixed by an assumed volume for each oxide, which the added thickness mostly repeats.", "note": "This is one small glass. Its step scatters from glass to glass by 0.6 to 1.2 V, depending on the layer, so only the mean of many is a prediction. A state's shares are as the DFT code divides it among the atoms, and another division would give other shares.", "zero_of_the_shifts": "The blank only adds HfO₂ to HfO₂, which should shift nothing, yet its vacuum step lies 0.26 ± 0.05 V from that of the stack with no layer, for an unknown cause. So the zero of these shifts is unsure by about that much, and those from the blank were mostly more negative than the measured ones.", "threshold_shift_of_all_cells_V": {"mean": -0.793, "standard_error": 0.072, "cells": 128, "mean_from_the_stack_with_no_layer": -0.529}, "r2SCAN": {"vacuum_step_hafnia_less_silica_eV": -0.796, "slab_gap_eV": 4.266, "highest_filled_state_shares": {"O": 0.92, "Si": 0.01, "Hf": 0.02, "Th": 0.05, "Ba": 0.0}, "lowest_empty_state_shares": {"O": 0.53, "Si": 0.02, "Hf": 0.24, "Th": 0.18, "Ba": 0.03}, "threshold_shift_V": 0.062, "largest_force_left_eV_per_angstrom": 0.12, "dopants": {"Ba": {"effective_coordination_number": 7.61, "oxygen_bond_angstrom": 2.837, "share_of_its_oxygens_on_Si": 0.47, "share_of_its_oxygens_on_Hf": 0.4}, "Th": {"effective_coordination_number": 5.72, "oxygen_bond_angstrom": 2.327, "share_of_its_oxygens_on_Si": 0.38, "share_of_its_oxygens_on_Hf": 0.52}}, "Si_O_Si_bridges": 42, "oxygens_on_one_Si": 12, "O_O_bonds": 0}, "structure_from_the_learned_potentials": {"cell_angstrom": [10.5, 10.5, 30.0], "elements": "O O Si O O O O O O O Si O O O Si Si O O Si Si O O Si Si O O Si O Si Si O Si Si Si Si Si O Si Si O Si O Si O O O O O Si O O O O O O Si O O O O O O O Si O O Si O O O O O O Hf Hf Hf O O O Hf O O O O O Hf O O O Hf Hf Hf O O O Hf O O O O O Hf O O O O O O O Hf O O O O Hf O Hf O O Hf Hf O O O Hf O O O O O Hf O Hf Hf Hf Hf O Hf O O O Hf O Hf Th O Th O Ba Ba O O O Th O O O Th O Th Th O O O O O", "tags": "1010001011010010111101101000001110001111111110101111000010000010000101112211222121112211111212222121121221212212111112122111222222211112111222211111111111111111111111", "positions_angstrom": [[8.494, 8.787, 10.195], [10.096, 2.97, 6.234], [2.242, 10.496, 11.395], [10.276, 7.886, 8.357], [8.275, 9.634, 7.713], [0.673, 5.413, 7.475], [6.041, 4.795, 11.27], [6.567, 9.819, 5.568], [1.279, 6.172, 9.877], [1.151, 0.469, 12.462], [7.968, 6.648, 6.582], [6.952, 6.438, 13.23], [10.433, 0.871, 7.778], [6.603, 4.826, 8.574], [7.69, 5.145, 16.159], [10.237, 1.318, 6.223], [5.461, 2.371, 15.168], [7.012, 7.493, 21.0], [8.098, 1.85, 12.223], [1.581, 4.918, 10.881], [8.426, 7.992, 5.727], [9.211, 1.75, 13.361], [5.699, 5.698, 12.594], [3.906, 7.888, 8.132], [2.807, 3.931, 10.432], [9.047, 0.356, 5.599], [1.273, 0.52, 8.609], [5.052, 3.951, 6.753], [8.095, 9.594, 6.1], [8.754, 8.41, 8.665], [8.451, 5.3, 10.374], [5.199, 7.889, 10.852], [3.081, 2.429, 9.84], [2.573, 0.771, 6.069], [4.541, 2.48, 7.204], [5.128, 10.182, 6.234], [1.769, 5.315, 12.417], [5.701, 0.848, 15.85], [7.711, 9.377, 11.505], [2.97, 6.383, 14.533], [6.856, 5.476, 10.031], [6.088, 9.063, 11.503], [6.265, 3.332, 14.173], [8.478, 2.777, 10.93], [1.733, 2.035, 9.039], [2.347, 10.496, 7.505], [8.415, 8.799, 12.829], [4.578, 6.407, 7.984], [9.302, 3.901, 10.176], [0.173, 4.077, 10.992], [4.607, 6.899, 12.093], [6.334, 6.988, 10.126], [7.896, 7.128, 8.151], [5.435, 1.147, 6.916], [3.135, 2.264, 6.408], [9.962, 4.317, 7.196], [6.879, 0.859, 16.972], [4.354, 2.448, 8.81], [2.32, 7.533, 7.894], [6.473, 6.124, 6.225], [8.878, 5.3, 6.472], [1.109, 0.936, 5.388], [4.159, 8.327, 9.69], [0.96, 6.769, 8.369], [9.624, 3.639, 8.642], [4.681, 8.892, 7.119], [5.628, 5.337, 7.376], [3.242, 1.28, 10.991], [3.78, 10.468, 5.31], [7.53, 4.114, 14.836], [5.138, 4.522, 13.662], [1.422, 10.124, 9.958], [5.693, 5.782, 22.68], [6.947, 2.28, 24.261], [8.421, 4.132, 19.395], [5.783, 2.45, 20.552], [8.416, 5.784, 22.866], [5.693, 2.281, 22.679], [5.655, 0.531, 24.636], [4.279, 6.251, 16.2], [5.654, 7.537, 24.636], [1.946, 2.597, 18.467], [4.542, 2.516, 18.978], [6.979, 4.145, 20.847], [0.401, 4.033, 24.628], [9.532, 7.532, 23.154], [1.929, 5.73, 18.903], [9.827, 8.968, 18.847], [4.455, 4.088, 20.996], [3.295, 8.242, 13.848], [0.631, 2.241, 20.514], [6.95, 9.279, 24.261], [7.303, 9.311, 19.259], [3.168, 2.283, 22.875], [5.696, 9.277, 22.678], [9.53, 4.032, 23.153], [0.401, 0.532, 24.628], [4.475, 7.493, 21.0], [8.417, 9.281, 22.867], [3.289, 4.486, 16.359], [1.477, 2.237, 15.074], [4.28, 7.535, 23.166], [1.925, 9.167, 18.771], [8.097, 7.53, 24.684], [2.842, 4.032, 24.688], [1.74, 7.547, 20.726], [5.654, 4.035, 24.636], [9.875, 2.591, 18.928], [8.095, 4.032, 24.68], [1.692, 9.281, 24.261], [9.764, 5.869, 19.085], [0.4, 7.532, 24.628], [1.797, 9.082, 14.752], [9.819, 0.525, 20.877], [5.844, 5.816, 20.545], [4.277, 0.501, 16.544], [3.206, 4.11, 19.244], [0.444, 5.776, 22.672], [1.796, 3.962, 20.721], [1.694, 5.78, 24.26], [6.949, 5.782, 24.261], [4.549, 9.069, 19.009], [4.974, 0.538, 20.865], [9.742, 4.067, 21.013], [9.531, 0.533, 23.155], [3.165, 9.285, 22.875], [2.841, 0.533, 24.69], [3.166, 5.784, 22.874], [0.44, 2.28, 22.673], [8.097, 0.531, 24.683], [4.282, 0.533, 23.167], [1.847, 0.625, 20.442], [8.447, 7.536, 19.57], [0.651, 9.339, 20.423], [5.782, 9.128, 20.564], [4.282, 4.035, 23.164], [9.975, 1.244, 16.577], [3.172, 7.497, 19.231], [7.404, 2.167, 19.435], [0.442, 9.278, 22.673], [8.414, 2.281, 22.867], [1.694, 2.282, 24.26], [2.84, 7.532, 24.689], [0.66, 5.77, 20.546], [0.344, 3.23, 16.85], [6.213, 5.724, 16.457], [0.149, 0.33, 14.448], [0.576, 4.79, 15.187], [9.449, 5.471, 13.23], [0.553, 7.544, 16.656], [4.941, 7.903, 14.953], [3.092, 9.263, 12.064], [8.592, 6.415, 15.671], [8.573, 0.544, 18.305], [6.204, 10.328, 14.704], [6.776, 2.564, 12.864], [9.761, 7.56, 21.066], [2.512, 4.112, 14.295], [7.279, 5.903, 19.062], [7.313, 8.384, 14.781], [3.383, 0.504, 18.55], [3.18, 7.442, 17.208], [9.218, 9.255, 15.525], [7.746, 0.472, 11.486], [8.486, 4.193, 17.238], [4.494, 5.767, 18.972]]}, "structure_after_r2SCAN": {"cell_angstrom": [10.5, 10.5, 30.0], "elements": "O O Si O O O O O O O Si O O O Si Si O O Si Si O O Si Si O O Si O Si Si O Si Si Si Si Si O Si Si O Si O Si O O O O O Si O O O O O O Si O O O O O O O Si O O Si O O O O O O Hf Hf Hf O O O Hf O O O O O Hf O O O Hf Hf Hf O O O Hf O O O O O Hf O O O O O O O Hf O O O O Hf O Hf O O Hf Hf O O O Hf O O O O O Hf O Hf Hf Hf Hf O Hf O O O Hf O Hf Th O Th O Ba Ba O O O Th O O O Th O Th Th O O O O O", "tags": "1010001011010010111101101000001110001111111110101111000010000010000101112211222121112211111212222121121221212212111112122111222222211112111222211111111111111111111111", "positions_angstrom": [[8.504, 8.806, 10.189], [10.096, 2.97, 6.234], [2.166, 10.595, 11.407], [10.276, 7.886, 8.357], [8.275, 9.634, 7.713], [0.673, 5.413, 7.475], [6.083, 4.931, 11.228], [6.567, 9.819, 5.568], [1.257, 6.209, 9.879], [1.04, 0.628, 12.404], [7.968, 6.648, 6.582], [6.836, 6.699, 13.126], [10.433, 0.871, 7.778], [6.603, 4.826, 8.574], [7.471, 5.412, 15.827], [10.237, 1.318, 6.223], [5.202, 2.654, 14.975], [6.654, 7.973, 20.712], [7.919, 1.958, 12.097], [1.58, 4.946, 10.861], [8.426, 7.992, 5.727], [8.976, 1.797, 13.275], [5.636, 5.874, 12.492], [3.906, 7.888, 8.132], [2.785, 3.967, 10.371], [9.047, 0.356, 5.599], [1.273, 0.52, 8.609], [5.052, 3.951, 6.753], [8.095, 9.594, 6.1], [8.754, 8.41, 8.665], [8.491, 5.444, 10.298], [5.184, 7.982, 10.795], [3.067, 2.453, 9.819], [2.573, 0.771, 6.069], [4.541, 2.48, 7.204], [5.128, 10.182, 6.234], [1.814, 5.42, 12.363], [5.354, 1.096, 15.592], [7.69, 9.506, 11.425], [2.962, 6.551, 14.503], [6.879, 5.586, 9.979], [6.08, 9.144, 11.461], [6.104, 3.501, 13.956], [8.374, 2.94, 10.888], [1.734, 2.045, 9.002], [2.347, 10.496, 7.505], [8.415, 9.018, 12.775], [4.578, 6.407, 7.984], [9.291, 3.998, 10.165], [0.154, 4.144, 11.002], [4.527, 7.006, 11.97], [6.316, 7.092, 10.04], [7.896, 7.128, 8.151], [5.435, 1.147, 6.916], [3.135, 2.264, 6.408], [9.962, 4.317, 7.196], [6.492, 1.088, 16.744], [4.354, 2.448, 8.81], [2.32, 7.533, 7.894], [6.473, 6.124, 6.225], [8.878, 5.3, 6.472], [1.109, 0.936, 5.388], [4.132, 8.42, 9.653], [0.96, 6.769, 8.369], [9.624, 3.639, 8.642], [4.681, 8.892, 7.119], [5.628, 5.337, 7.376], [3.208, 1.333, 10.989], [3.78, 10.468, 5.31], [7.388, 4.297, 14.572], [5.011, 4.695, 13.477], [1.394, 10.147, 9.964], [5.33, 6.3, 22.375], [6.585, 2.798, 23.956], [8.087, 4.588, 19.133], [5.426, 2.964, 20.244], [8.054, 6.302, 22.562], [5.331, 2.799, 22.374], [5.293, 1.05, 24.331], [4.085, 6.588, 16.321], [5.292, 8.055, 24.331], [1.593, 2.996, 18.236], [4.213, 3.004, 18.653], [6.634, 4.646, 20.565], [0.038, 4.551, 24.323], [9.17, 8.051, 22.849], [1.622, 6.277, 18.642], [9.49, 9.45, 18.592], [4.106, 4.64, 20.631], [3.119, 8.469, 13.925], [0.326, 2.739, 20.228], [6.587, 9.797, 23.956], [6.971, 9.786, 19.015], [2.806, 2.801, 22.571], [5.334, 9.796, 22.373], [9.168, 4.551, 22.848], [0.039, 1.05, 24.324], [4.121, 7.981, 20.688], [8.055, 9.8, 22.563], [3.004, 4.824, 16.555], [1.261, 2.532, 14.96], [3.918, 8.053, 22.861], [1.593, 9.697, 18.501], [7.735, 8.049, 24.379], [2.48, 4.551, 24.383], [1.385, 8.065, 20.452], [5.292, 4.553, 24.332], [9.539, 3.045, 18.676], [7.733, 4.551, 24.375], [1.33, 9.8, 23.956], [9.448, 6.356, 18.79], [0.038, 8.05, 24.324], [1.444, 9.164, 14.602], [9.463, 1.016, 20.594], [5.502, 6.31, 20.23], [3.887, 0.817, 16.218], [2.869, 4.595, 18.804], [0.081, 6.295, 22.367], [1.456, 4.461, 20.364], [1.332, 6.298, 23.955], [6.587, 6.301, 23.956], [4.224, 9.579, 18.714], [4.622, 1.046, 20.559], [9.4, 4.575, 20.726], [9.168, 1.052, 22.85], [2.803, 9.803, 22.57], [2.479, 1.051, 24.386], [2.804, 6.302, 22.569], [0.078, 2.799, 22.369], [7.734, 1.049, 24.378], [3.919, 1.052, 22.862], [1.515, 1.104, 20.201], [8.107, 8.019, 19.306], [0.304, 9.846, 20.161], [5.431, 9.625, 20.276], [3.92, 4.553, 22.859], [9.69, 1.565, 16.38], [2.809, 8.053, 18.945], [7.044, 2.659, 19.143], [0.08, 9.796, 22.368], [8.051, 2.8, 22.562], [1.332, 2.8, 23.955], [2.478, 8.051, 24.384], [0.337, 6.257, 20.259], [0.002, 3.581, 16.582], [5.995, 5.941, 16.136], [-0.055, 0.516, 14.365], [0.466, 5.142, 14.998], [9.515, 6.192, 13.002], [0.208, 7.773, 16.56], [4.772, 8.23, 15.048], [3.005, 9.381, 12.103], [8.39, 6.685, 15.4], [8.236, 0.97, 18.062], [5.882, 10.604, 14.429], [6.554, 2.605, 12.706], [9.409, 8.055, 20.786], [2.456, 4.349, 14.3], [6.959, 6.378, 18.77], [7.055, 8.68, 14.645], [3.043, 1.002, 18.283], [2.835, 7.941, 16.933], [8.914, 9.549, 15.477], [7.669, 0.596, 11.274], [8.218, 4.534, 16.985], [4.222, 6.319, 18.537]]}, "run_times": ["melt and quench of 2 cells with the learned potential PET-MAD, 64 runs (166 atoms): 2,287 to 4,981 s each on 4 vCPUs (AMD EPYC, Intel Xeon).", "r²SCAN relaxation, 128 runs (166 atoms): 161 to 1,592 s each on 16 vCPUs (AMD EPYC, Intel Xeon).", "HSE06 single point, 4 runs (166 atoms): 442 to 631 s each on 16 vCPUs (AMD EPYC)."]}